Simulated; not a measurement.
{"formula": "Rb5LiO2Se", "space_group": "P4/mmm", "property": "effective masses", "method": {"name": "r²SCAN+rVV10 without spin–orbit coupling or phonons, as the bare bands' conductivity masses, averaged over each edge's carriers at 300 K", "program": "The DFT code and BoltzTraP2 26.3.1"}, "notes": ["A carrier's mass is the harmonic mean over directions.", "The distance to the next band is the least at one k-point, among the states within 0.1 eV of the edge.", "Values are capped at 50 mₑ. A heavier mass is only rough, and the interpolation's noise can make it far too light."], "caution": "Some of these results are doubtful; see the notes after them.", "structure": {"cell": {"a": 5.435, "c": 9.293}, "sites": [["Rb", "1a", 0, 0, 0], ["Rb", "4i", 0, 0.5, 0.2508], ["Li", "1b", 0, 0, 0.5], ["O", "2g", 0, 0, 0.3101], ["Se", "1c", 0.5, 0.5, 0]], "relaxed_in": "r²SCAN+rVV10", "starting_structure": "a calculated one from the Alexandria database"}, "values": {"electron_mass_mₑ": 0.45, "electron_masses_by_direction_mₑ": {"in the ab plane": 0.47, "along c": 0.4}, "electron_density_of_states_mass_mₑ": 0.43, "effective_density_of_conduction_states_at_300_K_per_cm3": 7.1e+18, "conduction_bottom_at": "Γ", "distance_to_the_next_conduction_band_eV": 2.04, "hole_mass_mₑ": 2.8, "hole_masses_by_direction_mₑ": {"in the ab plane": 1.9, "along c": "over 50"}, "hole_density_of_states_mass_mₑ": 8.4, "effective_density_of_valence_states_at_300_K_per_cm3": 6.1e+20, "valence_top_at": "Z", "distance_to_the_next_valence_band_eV": 0.0}, "ground_state": {"method": "r²SCAN+rVV10", "program": "dft", "energy_above_hull_meV_per_atom": 34, "magnetic_order": "none"}, "notes_on_the_results": {"notes": ["The valence band comes within 0.02 eV of its top at Γ too.", "Holes, whose edge lies at Z: 1.85 mₑ in the ab plane and 190 along c, with a harmonic mean of 2.76. Their band comes within 0.02 eV of that edge at Γ, where the gap counts as direct. Their density-of-states mass, with all bands and valleys, is 8.38 mₑ. Two bands meet at the edge, to within 5 meV.", "The gap of these bands, 1.10 eV, is well under HSE06's with spin–orbit coupling, 2.05, so their edges may be other states than the real ones, or have other shapes.", "The remaining notes are on the crystal's structure and ground state.", "At its size, the gap in r²SCAN+rVV10 is typically 20 to 40% too narrow, by our tests, and can be under half the real one."], "on_the_method": {"known_error": "These bands' gap is far from HSE06's, which our tests don't cover, and a light band's mass can then be off by a factor of two or more."}}, "run_times": {"this_property": ["r²SCAN+rVV10 single point with band energies, 2 runs (9 atoms, 36 k-points): 7 s (bands at 1 k-point) and 9 s (bands at 30 k-points) on 4 vCPUs.", "r²SCAN+rVV10 single point with band energies, 5 runs (9 atoms, 36 k-points): from 7 s (bands at 128 k-points) to 16 s (bands at 320 k-points) on 16 vCPUs (Intel Xeon), summing to 52 s.", "BoltzTraP2, band interpolation and Boltzmann transport (9 atoms, 5 bands, 488 irreducible k-points): 11 s on 4 vCPUs (AMD EPYC).", "Together these used 16 vCPU-minutes."]}}